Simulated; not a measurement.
{"material": "amorphous SiO₂/largely crystalline HfO₂ with an oxide layer of Li, at 10.9×10¹⁴ cations/cm²", "family": "thinner and thicker dipole layers between amorphous silica and largely crystalline hafnia", "design": {"dopant": "Li", "codopant": null, "share": 50, "cations": 12}, "added_cations_1e14_per_cm2": {"Li": 10.88}, "method": "Learned potentials made this structure. NEP89 quenched the two films, and PET-MAD relaxed them, and then, with every mass set to 25 u, melted the middle of the stack at 5000 K, held it at 3200 K for 4.5 ps, cooled it to 1400 K in 9 ps and then to 100 K, and relaxed it. r²SCAN at 500 eV (PAW, Γ point, dipole correction) then relaxed it for up to 12 steps, towards 0.12 eV/Å. Atoms tagged 0 stayed where the potentials put them, and those tagged 2 moved as one body. The undoped stacks' and crystalline oxides' values were calculated beforehand in the DFT code, with the same PAW files. A threshold shift is the vacuum step of a blank, which is the same stack with a layer of HfO₂, less this stack's. The blank's layer has as many cations as this one. What HSE06 adds to the blank is taken from a blank with eight. No cell was tested for whether bonds still join the silica to the hafnia.", "check_against_measurements": "At this dose the method failed its check. With La, Al and Y, mean shifts from the blank were 0.37 V off, where predicting no shift gives 0.29, though the three came out in the measured order. From the stack with no layer, which wasn't the check's zero, they were 0.20 V off. The measured values were interpolated or scaled from other doses, and the other elements and quantities are unchecked at this one. No measured shift was compared for Li.", "limits": "There is no silicon channel, gate metal or fixed charge, and the layer was put at the interface by hand. The potentials have no explicit long-range electrostatics. PET-MAD's energies favour large dipoles more than r²SCAN's do, so it probably exaggerates differences between layers. The slab's free faces can set its gap. The melt's height is fixed by an assumed volume for each oxide, which the added thickness mostly repeats.", "note": "This is one small glass. Its step scatters from glass to glass by 0.6 to 1.2 V, depending on the layer, so only the mean of many is a prediction. A state's shares are as the DFT code divides it among the atoms, and another division would give other shares.", "zero_of_the_shifts": "The blank only adds HfO₂ to HfO₂, which should shift nothing, yet its vacuum step lies 0.41 ± 0.05 V from that of the stack with no layer, for an unknown cause. So the zero of these shifts is unsure by about that much, and those from the blank were mostly more negative than the measured ones.", "threshold_shift_of_all_cells_V": {"mean": -1.073, "standard_error": 0.085, "cells": 125, "mean_from_the_stack_with_no_layer": -0.671}, "r2SCAN": {"vacuum_step_hafnia_less_silica_eV": -1.428, "slab_gap_eV": 4.063, "highest_filled_state_shares": {"Si": 0.0, "O": 0.92, "Hf": 0.03, "Li": 0.04}, "lowest_empty_state_shares": {"Si": 0.0, "O": 0.39, "Hf": 0.61, "Li": 0.0}, "threshold_shift_V": -0.075, "largest_force_left_eV_per_angstrom": 0.076, "dopants": {"Li": {"effective_coordination_number": 3.09, "oxygen_bond_angstrom": 1.932, "share_of_its_oxygens_on_Si": 0.6, "share_of_its_oxygens_on_Hf": 0.63}}, "Si_O_Si_bridges": 41, "oxygens_on_one_Si": 14, "O_O_bonds": 0}, "structure_from_the_learned_potentials": {"cell_angstrom": [10.5, 10.5, 28.0], "elements": "Si O O Si O O Si O O O O O O O O O O O Si Si O Si O O O O Si Si O O Si O O Si Si O Si O Si Si O O O O Si Si O O O O O O O Si Si O O O Si Si Si O O Si O O O Si O O O Si O O O O Hf O O O O Hf O O O O Hf O O O O O O Hf O Hf O O Hf O O O O Hf Hf Hf Hf Hf O Hf Hf Hf Hf O Hf Hf Hf O Hf O O O O Hf O Hf O O O O O O O O O O Hf O O Hf O Hf O O Li O Li Li O Li Li Li O O Li Li Li Li Li O Li O", "tags": "001001101000110110010000100110111011001001111000011011011100100101110101111211211112112222121222212212221121211121221122111221112212122211222112111111111111111111", "positions_angstrom": [[9.808, 4.388, 6.1], [6.827, 3.411, 7.894], [9.639, 6.004, 11.938], [0.954, 9.727, 6.548], [6.502, 7.398, 5.552], [5.992, 4.797, 10.337], [3.006, 4.498, 9.308], [2.878, 5.903, 8.456], [8.665, 7.461, 9.897], [0.759, 0.532, 5.562], [5.803, 4.938, 6.104], [9.678, 7.114, 7.556], [5.738, 2.618, 12.651], [7.268, 0.606, 11.693], [9.866, 4.404, 7.715], [2.809, 8.233, 9.27], [2.463, 2.052, 11.492], [4.779, 7.23, 7.389], [6.358, 0.833, 6.536], [8.815, 0.179, 11.269], [8.28, 4.0, 5.706], [10.03, 7.358, 5.993], [0.396, 3.266, 5.608], [7.738, 0.859, 7.435], [4.564, 5.371, 16.789], [0.888, 8.255, 5.867], [6.811, 3.658, 6.298], [10.034, 6.955, 10.651], [4.682, 0.548, 11.428], [4.859, 0.7, 7.252], [0.052, 4.482, 9.162], [2.45, 9.866, 11.307], [1.027, 1.196, 13.872], [3.263, 0.778, 7.686], [5.854, 3.63, 9.232], [5.049, 7.188, 9.876], [3.914, 7.117, 8.732], [10.159, 9.804, 7.57], [5.978, 1.537, 11.447], [6.037, 6.415, 6.747], [4.265, 3.652, 8.713], [10.35, 3.483, 12.898], [6.106, 2.215, 10.007], [1.528, 3.756, 9.214], [6.456, 3.915, 13.379], [0.844, 1.93, 6.413], [7.196, 6.24, 7.906], [6.655, 10.052, 5.555], [10.175, 5.834, 5.426], [8.882, 1.585, 14.244], [0.321, 5.993, 9.621], [2.39, 1.992, 6.976], [0.651, 8.062, 11.025], [3.142, 0.786, 10.866], [7.415, 8.677, 5.949], [8.906, 9.267, 11.981], [9.657, 3.844, 10.41], [3.175, 0.88, 9.268], [9.21, 0.554, 8.082], [8.287, 7.394, 8.324], [10.147, 1.862, 13.353], [6.299, 2.237, 5.691], [8.869, 8.301, 5.305], [2.258, 8.319, 10.799], [10.222, 1.77, 7.612], [7.852, 4.181, 12.56], [9.921, 1.25, 11.816], [5.027, 8.852, 14.466], [7.6, 8.695, 7.591], [9.005, 0.333, 9.661], [2.43, 9.941, 7.216], [9.343, 4.383, 11.975], [5.082, 2.972, 17.664], [0.256, 7.897, 17.692], [7.726, 5.949, 16.72], [6.326, 9.0, 22.684], [6.466, 4.346, 16.977], [1.717, 9.376, 15.962], [2.828, 9.002, 22.686], [2.697, 2.617, 18.579], [8.084, 0.489, 16.842], [6.504, 9.657, 17.263], [10.01, 2.707, 18.798], [4.573, 6.597, 20.682], [1.35, 4.984, 17.036], [6.375, 5.39, 18.934], [4.571, 2.599, 22.258], [9.825, 6.561, 22.643], [1.075, 9.321, 20.873], [2.825, 3.748, 22.695], [4.35, 7.685, 15.319], [6.322, 1.306, 22.629], [2.972, 5.278, 19.076], [2.825, 10.436, 21.152], [1.067, 1.351, 20.673], [6.327, 10.437, 21.156], [4.571, 1.346, 20.672], [7.936, 3.129, 17.405], [9.826, 10.441, 21.159], [9.826, 9.004, 22.69], [9.722, 5.671, 18.974], [4.576, 9.319, 20.867], [8.075, 1.35, 20.676], [4.577, 7.853, 22.262], [1.03, 1.477, 18.609], [8.368, 1.536, 18.565], [1.072, 2.599, 22.263], [3.069, 3.918, 17.129], [6.32, 3.748, 22.685], [10.207, 9.541, 16.754], [7.996, 6.813, 18.485], [1.178, 6.394, 18.468], [8.078, 7.853, 22.263], [6.007, 7.982, 18.375], [6.323, 5.188, 21.162], [2.824, 5.188, 21.168], [4.517, 6.613, 18.507], [9.447, 8.989, 15.053], [1.076, 7.855, 22.268], [9.823, 1.308, 22.633], [2.959, 2.479, 15.774], [2.722, 0.135, 19.064], [3.929, 10.092, 14.226], [9.825, 5.191, 21.169], [8.078, 6.599, 20.68], [2.357, 0.621, 15.196], [9.867, 0.095, 18.95], [6.4, 0.481, 18.962], [8.076, 4.073, 20.876], [8.079, 9.322, 20.87], [0.729, 0.943, 16.731], [2.825, 6.56, 22.639], [4.569, 10.443, 17.13], [2.821, 1.306, 22.624], [1.074, 4.074, 20.881], [6.328, 6.557, 22.633], [4.759, 6.142, 11.499], [5.501, 8.294, 12.976], [4.57, 4.07, 20.87], [8.073, 2.602, 22.262], [9.822, 3.75, 22.695], [4.413, 1.31, 18.555], [6.416, 9.362, 15.237], [1.071, 6.602, 20.685], [9.7, 4.187, 17.73], [2.903, 7.588, 17.982], [8.233, 7.651, 15.693], [2.928, 9.393, 17.66], [3.33, 4.823, 10.892], [8.165, 10.388, 14.788], [4.061, 9.379, 12.371], [7.999, 2.25, 15.656], [6.636, 3.73, 14.98], [3.134, 7.403, 11.797], [10.071, 8.877, 13.344], [0.752, 2.402, 10.886], [7.077, 8.957, 12.277], [4.84, 6.024, 14.923], [2.651, 7.785, 15.976], [8.277, 8.524, 17.488], [3.377, 3.391, 12.231], [5.395, 5.158, 13.207]]}, "structure_after_r2SCAN": {"cell_angstrom": [10.5, 10.5, 28.0], "elements": "Si O O Si O O Si O O O O O O O O O O O Si Si O Si O O O O Si Si O O Si O O Si Si O Si O Si Si O O O O Si Si O O O O O O O Si Si O O O Si Si Si O O Si O O O Si O O O Si O O O O Hf O O O O Hf O O O O Hf O O O O O O Hf O Hf O O Hf O O O O Hf Hf Hf Hf Hf O Hf Hf Hf Hf O Hf Hf Hf O Hf O O O O Hf O Hf O O O O O O O O O O Hf O O Hf O Hf O O Li O Li Li O Li Li Li O O Li Li Li Li Li O Li O", "tags": "001001101000110110010000100110111011001001111000011011011100100101110101111211211112112222121222212212221121211121221122111221112212122211222112111111111111111111", "positions_angstrom": [[9.808, 4.388, 6.1], [6.827, 3.411, 7.894], [9.664, 5.87, 11.905], [0.954, 9.727, 6.548], [6.502, 7.398, 5.552], [6.042, 4.761, 10.326], [3.04, 4.518, 9.338], [2.878, 5.903, 8.456], [8.687, 7.419, 9.91], [0.759, 0.532, 5.562], [5.803, 4.938, 6.104], [9.678, 7.114, 7.556], [5.716, 2.469, 12.528], [7.401, 0.639, 11.643], [9.866, 4.404, 7.715], [2.806, 8.223, 9.285], [2.728, 2.033, 11.498], [4.779, 7.23, 7.389], [6.358, 0.833, 6.536], [8.926, 0.17, 11.243], [8.28, 4.0, 5.706], [10.03, 7.358, 5.993], [0.396, 3.266, 5.608], [7.738, 0.859, 7.435], [5.073, 4.975, 16.552], [0.888, 8.255, 5.867], [6.811, 3.658, 6.298], [10.058, 6.864, 10.65], [4.811, 0.335, 11.265], [4.859, 0.7, 7.252], [0.098, 4.438, 9.134], [2.464, 9.834, 11.317], [1.303, 1.044, 13.663], [3.263, 0.778, 7.686], [5.855, 3.607, 9.221], [5.061, 7.156, 9.857], [3.914, 7.117, 8.732], [10.159, 9.804, 7.57], [6.04, 1.41, 11.328], [6.037, 6.415, 6.747], [4.265, 3.652, 8.713], [10.483, 3.366, 12.836], [6.086, 2.152, 9.92], [1.58, 3.734, 9.212], [6.564, 3.689, 13.239], [0.844, 1.93, 6.413], [7.196, 6.24, 7.906], [6.655, 10.052, 5.555], [10.175, 5.834, 5.426], [9.156, 1.269, 14.024], [0.349, 5.954, 9.594], [2.39, 1.992, 6.976], [0.68, 7.961, 11.096], [3.245, 0.703, 10.852], [7.415, 8.677, 5.949], [9.02, 9.282, 12.011], [9.731, 3.746, 10.348], [3.147, 0.842, 9.261], [9.21, 0.554, 8.082], [8.287, 7.394, 8.324], [10.409, 1.705, 13.189], [6.299, 2.237, 5.691], [8.869, 8.301, 5.305], [2.285, 8.277, 10.824], [10.222, 1.77, 7.612], [7.938, 3.934, 12.396], [10.159, 1.178, 11.623], [5.328, 8.511, 14.245], [7.6, 8.695, 7.591], [8.986, 0.243, 9.628], [2.43, 9.941, 7.216], [9.44, 4.226, 11.913], [5.58, 2.536, 17.424], [0.793, 7.299, 17.13], [8.289, 5.462, 16.436], [6.861, 8.506, 22.372], [6.957, 3.917, 16.766], [2.207, 9.049, 15.706], [3.363, 8.509, 22.374], [3.214, 2.148, 18.307], [8.588, 0.002, 16.53], [7.037, 9.175, 16.924], [10.515, 2.227, 18.522], [5.108, 6.103, 20.369], [1.87, 4.498, 16.749], [6.902, 4.941, 18.656], [5.106, 2.105, 21.945], [10.359, 6.067, 22.33], [1.61, 8.828, 20.56], [3.36, 3.254, 22.383], [4.642, 7.373, 15.122], [6.857, 0.812, 22.316], [3.498, 4.805, 18.766], [3.36, 9.943, 20.84], [1.602, 0.857, 20.36], [6.862, 9.944, 20.843], [5.106, 0.853, 20.36], [8.391, 2.636, 17.132], [10.361, 9.947, 20.846], [10.361, 8.511, 22.378], [10.249, 5.205, 18.67], [5.111, 8.826, 20.554], [8.61, 0.856, 20.364], [5.111, 7.359, 21.95], [1.554, 1.021, 18.307], [8.888, 1.041, 18.255], [1.607, 2.105, 21.95], [3.607, 3.481, 16.897], [6.854, 3.254, 22.373], [10.706, 9.091, 16.453], [8.517, 6.346, 18.188], [1.681, 5.919, 18.144], [8.612, 7.36, 21.951], [6.549, 7.507, 18.049], [6.858, 4.694, 20.849], [3.358, 4.695, 20.856], [5.005, 6.21, 18.236], [9.966, 8.596, 14.738], [1.61, 7.361, 21.955], [10.358, 0.815, 22.321], [3.461, 2.057, 15.526], [3.249, -0.339, 18.737], [4.304, 9.784, 13.971], [10.36, 4.697, 20.857], [8.613, 6.105, 20.368], [2.678, 0.337, 14.891], [10.41, -0.404, 18.623], [6.941, -0.022, 18.658], [8.61, 3.579, 20.563], [8.614, 8.828, 20.558], [1.154, 0.578, 16.416], [3.36, 6.066, 22.326], [5.141, 9.989, 16.836], [3.356, 0.812, 22.311], [1.609, 3.581, 20.568], [6.863, 6.064, 22.321], [4.887, 6.144, 11.519], [5.693, 7.878, 12.708], [5.105, 3.576, 20.558], [8.608, 2.108, 21.95], [10.357, 3.256, 22.382], [4.941, 0.831, 18.256], [6.811, 8.921, 14.88], [1.606, 6.108, 20.372], [10.209, 3.694, 17.402], [3.382, 7.179, 17.786], [8.966, 7.075, 15.408], [3.517, 8.97, 17.278], [3.384, 4.846, 10.901], [8.649, 9.938, 14.38], [4.279, 9.146, 12.168], [8.209, 1.746, 15.424], [6.89, 3.375, 14.781], [3.203, 7.402, 11.806], [10.486, 8.72, 12.98], [1.046, 2.426, 10.78], [7.312, 8.611, 12.119], [5.206, 5.729, 14.839], [2.898, 7.362, 15.728], [8.831, 8.047, 17.188], [3.778, 3.339, 12.169], [5.522, 4.942, 13.139]]}, "run_times": ["melt and quench of 2 cells with the learned potential PET-MAD, 64 runs (162 atoms): 2,382 to 5,534 s each on 4 vCPUs (AMD EPYC, Intel Xeon).", "r²SCAN relaxation, 125 runs (162 atoms): 84 to 815 s each on 16 vCPUs (AMD EPYC, Intel Xeon).", "HSE06 single point, 4 runs (162 atoms): 413 to 590 s each on 16 vCPUs (AMD EPYC)."]}